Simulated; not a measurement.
{"formula": "BaMn2As2", "space_group": "I4/mmm", "property": "magnetic ground state among collinear orders", "method": {"name": "r²SCAN", "program": "dft", "known_error": "On insulators without a U in our tests, it told rightly whether a magnet has a net moment or is an antiferromagnet in 124 of 135, missed measured ordered moments by 0.4 μB on average, and gave an order to 9 of 22 that really have none."}, "notes": ["The moments are spins alone, and a site's is that within a sphere whose radius is about 0.4 of its atom's shortest bond."], "caution": "Some of these results are doubtful; see the notes after them.", "values": {"magnetic_order": "antiferromagnetic", "kind_of_order_is_decided_in_this_method": true, "net_moment_μB_per_formula_unit": 0.0, "site_moments_μB": {"Mn": [3.94, -3.94]}, "list_of_orders": [{"order": "the ground state's order (spins opposed in all of the Mn–Mn pairs at 3.01 Å and all at 6.66 Å)", "energy_meV_per_magnetic_atom": -404}, {"order": "spins opposed in all of the Mn–Mn pairs at 3.01 Å and none at 6.66 Å", "energy_meV_per_magnetic_atom": -387}, {"order": "spins opposed in half of the Mn–Mn pairs at 3.01 Å and all at 6.66 Å", "energy_meV_per_magnetic_atom": -311}, {"order": "spins opposed in half of the Mn–Mn pairs at 3.01 Å and none at 6.66 Å", "energy_meV_per_magnetic_atom": -300}, {"order": "parallel spins", "energy_meV_per_magnetic_atom": 0}]}, "structure": {"cell": {"a": 4.163, "c": 13.487}, "sites": [["Ba", "2a", 0, 0, 0], ["Mn", "4d", 0, 0.5, 0.25], ["As", "4e", 0, 0, 0.3593]], "relaxed_in": "r²SCAN", "starting_structure": "a calculated one from the Materials Project"}, "measured": ["The measured magnetic order is antiferromagnetic, in a G-type pattern, at 10 K, by neutron diffraction, on a powder (Singh et al., arXiv:0907.4094, 2009).", "The measured ordered moment of its Mn atoms is 3.88 μB, at 10 K, by neutron diffraction, on a powder (Singh et al., arXiv:0907.4094, 2009).", "A real order can be non-collinear, or repeat over a longer distance than any of the few arrangements that are calculated.", "An ordered moment that is measured by neutrons includes the orbital part, and in an antiferromagnet is lowered by zero-point fluctuations of the spins, while a calculated one is the spin within a sphere."], "ground_state": {"method": "r²SCAN", "program": "dft", "energy_above_hull_meV_per_atom": 0}, "notes_on_the_results": {"notes": ["By their coarse meshes of k-points, the list's energies can be several meV off.", "Spins are opposed in all of the Mn–Mn pairs at 2.94 Å and in none at 4.16 Å. The spins form alternating (101) layers, 2.0 Å apart.", "This is the lowest state found from seven collinear starts. The list's distances and energies, per Mn, are from rougher runs with fewer k-points, on the structure relaxed from parallel spins. With the two compared states relaxed and with the full k-points, this state lies 441 meV per Mn below parallel spins. The list leaves out further states, from −261 up. In the list, the states at −300 and 0 are metals.", "Without a U, the gap in r²SCAN of a compound with moments on an open d shell can be several times too narrow."]}}